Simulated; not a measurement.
{"formula": "Sc2Pt2Zn", "space_group": "P4/mbm", "property": "orbital make-up of the electronic states", "method": {"name": "r²SCAN, with Löwdin's projections of the states", "program": "our DFT code", "known_error": "In our tests on 61 crystals, our DFT code and VASP agreed within 0.05 eV on a centre and 1 point on a share nine times in ten, but another choice of orbitals often changes a share by 10 to 60% of itself, and typically moves a centre by 0.1 eV, or by 0.3 for an early metal's d and 0.7 for a metal's p."}, "notes": ["Our DFT code projects the states on free atoms' orbitals, made orthogonal by Löwdin's method, and our own script averages over energy, so counts and shares are approximate.", "A shell's centre is the mean energy of the middle 80% of its filled states, over all its element's atoms, and its marks are the means around their 10% and 90% points. Its count includes its share of the bonds, so a formally empty shell has one too.", "In our tests against measurement (in arXiv:1505.05245 and arXiv:2007.11150), r²SCAN put the d states of Zn and Cd 1.6 to 3.2 eV too high.", "Energies are from the Fermi level, and states are counted down to −12 eV, or −17 for Sc 3d and Zn 3d. A shell may have gaps between its marks, so its centre is a mean and needn't be a level. Weight in a distant band can pull a mark far out, and the centre too.", "Densities of states are of both spins, and are converged to about 5%, except beside narrow peaks and in dips. Those at the Fermi level are averaged over about 0.1 eV, so beside a steep edge they take in its tail.", "The rest of the states lies in shells that aren't named, such as most elements' outer s, or in no orbital, as between the atoms. Most metals' empty p shells aren't projected on, so their neighbours' counts and shares take in part of that weight.", "The d shell of Sc is wide enough to take in part of the neighbours' states, so its weight in the filled states and at the Fermi level can be too high.", "These states are calculated without spin–orbit coupling, which would split Pt 5d."], "structure": {"cell": {"a": 7.227, "c": 3.485}, "sites": [["Sc", "4g", 0.1637, 0.6637, 0], ["Pt", "4h", 0.3604, 0.8604, 0.5], ["Zn", "2b", 0, 0, 0.5]], "relaxed_in": "r²SCAN", "starting_structure": "a calculated one from the Alexandria database"}, "values": {"filled_shells": {"Sc 3d": {"electrons_per_atom": 1.9, "centre_eV": -2.83, "lower_mark_eV": -5.3, "upper_mark_eV": -0.3}, "Pt 5d": {"electrons_per_atom": 9.1, "centre_eV": -3.78, "lower_mark_eV": -5.1, "upper_mark_eV": -2.4}, "Zn 3d": {"electrons_per_atom": 10.0, "centre_eV": -7.36, "lower_mark_eV": -7.5, "upper_mark_eV": -7.2}}, "states_at_the_fermi_level_per_eV_per_atom": 0.69, "mean_states_per_eV_per_atom_in_ranges_from_the_fermi_level": {"−1.5 to 0 eV": 0.4, "−0.3 to 0 eV": 0.59, "0 to 0.3 eV": 0.81, "0 to 1.5 eV": 0.64}, "shares_at_the_fermi_level_percent": {"Sc 3d": 56, "Pt 5d": 9, "the rest": 35}, "states_at_the_fermi_level_per_eV_per_atom_of_its_element": {"Sc 3d": 0.96, "Pt 5d": 0.16, "Zn 3d": 0.007}}, "ground_state": {"method": "r²SCAN", "program": "our DFT code", "energy_above_hull_meV_per_atom": 109, "magnetic_order": "none"}, "notes_on_the_results": {"notes": ["Within 1.5 eV of the Fermi level the density of states, per eV and atom and averaged over about 0.1 eV, is highest (0.87) at +0.25 eV. Within 1.5 eV of the Fermi level it is lowest (0.29) at −0.60 eV."]}, "run_times": {"this_property": ["Our DFT code, r²SCAN single point with density of states (10 atoms, 250 k-points, 1,539-point k-mesh for the density of states): 9 s on 16 vCPUs (AMD EPYC)."]}}